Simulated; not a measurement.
{"formula": "La2Pd5Au5", "space_group": "Pmmm", "property": "Bader charges", "method": {"name": "r²SCAN, with Bader's analysis of the density", "program": "our DFT code", "known_error": "In our tests on over 100 crystals, our DFT code's and VASP's mean charges of an element differed by 0.01 e in the median, and by about 0.3 e at most, in perchlorates, where our DFT code's match a calculation with all the electrons."}, "notes": ["Sites are numbered by element in the order of the structure's list, and are given only where an element's atoms differ by 0.05 e or more.", "A Bader charge is not an oxidation state: in a salt it's usually smaller, and in an alloy it also counts how the atoms share the space.", "Our own script averages the atoms' charges, and gives any maximum of the density on a bond between two like atoms of a non-metal or metalloid to those atoms.", "Electrons between the atoms, as in an electride, count as an atom's unless the density has a maximum there.", "The values leave out spin–orbit coupling."], "structure": {"cell": {"a": 4.562, "b": 5.466, "c": 9.45}, "sites": [["La", "1a", 0, 0, 0], ["La", "1g", 0, 0.5, 0.5], ["Pd", "1d", 0.5, 0, 0.5], ["Pd", "2q", 0, 0, 0.337], ["Pd", "2r", 0, 0.5, 0.166], ["Au", "1f", 0.5, 0.5, 0], ["Au", "4v", 0.5, 0.2494, 0.2531]], "relaxed_in": "r²SCAN", "starting_structure": "a calculated one from the Open Quantum Materials Database"}, "values": {"mean_charges_e": {"La": 1.75, "Pd": -0.29, "Au": -0.41}, "charges_of_unlike_sites_e": {"Pd1": -0.25, "Pd2": -0.32, "Pd3": -0.28}, "mean_basin_volumes_Å3": {"La": 21.8, "Pd": 17.7, "Au": 20.7}}, "ground_state": {"method": "r²SCAN", "program": "our DFT code", "energy_above_hull_meV_per_atom": 25, "magnetic_order": "none"}, "run_times": {"this_property": ["Our DFT code, r²SCAN single point with Bader charges (12 atoms, 392 k-points): 38 s on 16 vCPUs (Intel Xeon)."]}}